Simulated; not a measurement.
{"material": "P2₁/c La₂SiO₅(010) on Fm-3m Pd(111)", "what": "A dielectric film's permittivity, and the inverse capacitance of its ideal interface, calculated in r²SCAN+rVV10", "check_against_measurements": "The interface capacitance from this method failed its check against measurements, so it is only an ideal, abrupt interface's and shouldn't be taken for a real device's. On six measured capacitors it did worse than guessing, being about 60 m²/F too low for two of amorphous Al₂O₃, for which sapphire stood in, and from 7 too low to 9 too high for the others. The permittivities were far better than guessing, but also missed the bars that were set beforehand: the static one through a few crystals with soft modes, and the electronic one narrowly.", "cell": {"method": "Both lattices are from r²SCAN+rVV10 in VASP, and the electrode is strained to fit the film. This is the pair's smallest fit, whose faces needn't be those that would grow. The learned potential PET-MAD, with D3's dispersion, relaxed 32 placings and chose the endings and how the two lie. r²SCAN+rVV10 in our DFT code then relaxed the stack to 0.01 eV/Å, within any symmetry that it nearly had, and with the electrode's last 3 Å held where that potential left it. The DFT runs have no spin. It wasn't searched for unstable modes, and nothing tests whether the two would react.", "film": {"bulk_lattice_lengths_A": [9.279, 7.502, 7.012], "atoms": 112, "thickness_between_outer_atoms_A": 25.9, "plane_at_the_interface_before_relaxing": "1 O"}, "electrode": {"bulk_lattice_lengths_A": [3.897, 3.897, 3.897], "atoms": 50, "thickness_between_outer_atoms_A": 9.6, "plane_at_the_interface_before_relaxing": "10 Pd", "strain_in_the_plane": "−2.5% and −3.9%"}, "shortest_distance_across": "2.15 Å, from the electrode's Pd to the film's O"}, "definitions": "The permittivity is along the film's normal. For a film of thickness t, 1/C per area is t/(ε ε₀) plus this one interface's inverse capacitance, and a capacitor's other interface adds its own. t counts from where the film would begin if all its atoms had the density of its middle, and each Å by which that plane is moved into the film adds 11.29/ε m²/F. A negative value only means that the film acts thinner than t. The added oxide thickness is the same quantity in Å of SiO₂. The electrode's imperfect screening is included. A small part of that, the Fermi level's rise within its bands, was worked out from its levels outside the program. Here t counts from 1.33 Å above the electrode's highest atom. Our DFT code's own output counts t from the input's dielectric_boundary, midway between the two sides, and lacks that small part, so it prints another value.", "with_relaxed_ions": {"method": "r²SCAN+rVV10, on 4×3 k-points with 0.15 eV of Gaussian smearing. A charged sheet over the film draws in 3×10¹² electrons per cm², and the values come from a straight line through the potential's change in the film. The ions relax in its field, at 0 K, with the film free along its normal and in shear but clamped in its plane. Constant forces cancel those that the first relaxation left.", "program": "Our DFT code (PAW, 500 eV)", "known_error": "The permittivity was a median of 4% from measurements at room temperature, on 39 crystals, but four of the five measured above 30 came out 18 to 110% too high. The inverse capacitance failed its check, and in trials on about 40 stacks a thicker film, a tighter relaxation or an electrode's finer k-mesh moved it by up to 0.8 m²/F, but for one that then fell into another structure.", "warnings": ["Some of these results are doubtful; see the notes after them."], "errors_from_the_lines_bend_and_any_leak_alone": {"permittivity": 0.5, "inverse_capacitance_m2_per_F": 0.3}, "static_permittivity": 14.7, "inverse_interface_capacitance_m2_per_F": 0.5, "added_oxide_thickness_A": 0.2, "notes_on_the_results": {"warnings": ["The gate stack's results may be inaccurate because the permittivity varies by 3.1% near the middle of the film. Use a thicker film of one material."]}}, "with_frozen_ions": {"method": "r²SCAN+rVV10, on 4×3 k-points with 0.15 eV of Gaussian smearing. A charged sheet over the film draws in 3×10¹² electrons per cm², and the values come from a straight line through the potential's change in the film. The ions are frozen.", "program": "Our DFT code (PAW, 500 eV)", "known_error": "The permittivity was 5% too high on average, against 36 measured crystals. This inverse capacitance wasn't compared with measurements. A k-mesh twice as fine moved it by up to 0.3 m²/F on ten electrodes. VASP repeated it within 0.5 on five of the six stacks that had a value in both codes.", "errors_from_the_lines_bend_and_any_leak_alone": {"permittivity": 0.01, "inverse_capacitance_m2_per_F": 0.1}, "electronic_permittivity": 3.66, "inverse_interface_capacitance_m2_per_F": 0.9, "added_oxide_thickness_A": 0.3}, "bulk_crystal": {"method": "The dielectric response of the film's bulk crystal in r²SCAN+rVV10, along the film's normal, at 0 K and in a fixed cell", "program": "our DFT code", "known_error": "Against measurements, the electronic value was 5% too high on average (41 crystals). The static one was a median of 5% off (43), but up to 60% too high where a mode is soft, and over three times too high in rutile.", "pressure_at_this_lattice_GPa": 0.1, "static_permittivity": 14.5, "electronic_permittivity": 3.65}, "structure": {"about": "As relaxed above. The first 112 atoms are the film's.", "cell_in_the_plane_A": [[7.012, 0.0], [-2.962, 8.794]], "symbols": "O La O O La Si O O O O Si La O O La O O La O O La Si O O O O Si La O O La O O La O O La Si O O O O Si La O O La O O La O O La Si O O O O Si La O O La O O La O O La Si O O O O Si La O O La O O La O O La Si O O O O Si La O O La O O La O O La Si O O O O Si La O O La O Pd Pd Pd Pd Pd Pd Pd Pd Pd Pd Pd Pd Pd Pd Pd Pd Pd Pd Pd Pd Pd Pd Pd Pd Pd Pd Pd Pd Pd Pd Pd Pd Pd Pd Pd Pd Pd Pd Pd Pd Pd Pd Pd Pd Pd Pd Pd Pd Pd Pd", "positions_A": "-0.28 3.77 42.92; 0.91 5.50 41.88; -0.21 1.11 42.14; 0.99 7.82 42.13; -1.15 8.63 42.03; -0.40 2.68 41.76; -1.25 6.30 41.57; 3.25 5.43 41.30; 0.79 3.15 40.70; 5.26 2.68 40.77; 4.51 6.13 40.54; 5.12 0.20 40.47; 2.78 1.00 40.33; 4.28 7.73 40.17; 3.06 3.43 39.87; 4.80 5.25 39.21; 1.23 5.28 39.31; -0.50 3.44 38.54; 0.92 7.82 38.49; 6.33 1.04 38.43; 1.55 0.12 38.38; 1.07 6.25 38.04; 1.69 2.62 37.89; 4.17 3.17 37.64; -0.18 5.71 37.14; 2.31 6.24 36.96; 2.89 2.63 36.77; 2.40 8.73 36.57; -2.35 7.84 36.52; 3.06 1.04 36.42; 4.51 5.42 36.30; 2.68 3.58 35.50; -0.81 3.62 35.60; 1.01 5.42 34.84; 6.58 1.09 34.73; 1.17 7.83 34.67; -1.11 8.71 34.62; -0.62 2.67 34.32; -1.20 6.24 34.22; 3.33 5.66 33.99; 0.63 3.23 33.43; 5.17 2.63 33.22; 4.59 6.21 33.11; 5.08 0.15 32.80; 2.81 1.04 32.77; -2.60 7.79 32.71; 2.97 3.46 32.57; 4.81 5.25 31.84; 1.31 5.26 31.85; -0.54 3.47 31.12; 0.91 7.79 30.98; 6.32 1.04 30.93; 1.57 0.16 30.89; 1.09 6.21 30.57; 1.66 2.63 30.48; 4.15 3.23 30.25; -0.18 5.65 29.70; 2.31 6.25 29.47; 2.88 2.67 29.38; 2.40 8.73 29.06; -2.35 7.84 29.02; 3.06 1.09 28.97; 4.51 5.41 28.82; 2.66 3.62 28.10; -0.84 3.63 28.11; 1.00 5.42 27.38; 6.57 1.10 27.24; 1.16 7.84 27.19; -1.11 8.72 27.15; -0.62 2.67 26.84; -1.20 6.24 26.72; 3.34 5.65 26.52; 0.64 3.23 25.96; 5.17 2.64 25.73; 4.58 6.21 25.63; 5.08 0.17 25.33; 2.80 1.05 25.29; -2.61 7.79 25.23; 2.96 3.45 25.11; 4.77 5.27 24.34; 1.29 5.30 24.43; -0.54 3.46 23.63; 0.91 7.85 23.53; 6.32 1.04 23.44; 1.56 0.15 23.39; 1.08 6.26 23.17; 1.65 2.63 23.02; 4.13 3.17 22.81; -0.21 5.73 22.31; 2.28 6.28 22.05; 2.88 2.64 21.92; 2.41 8.77 21.57; -2.37 7.83 21.53; 3.03 1.08 21.46; 4.47 5.43 21.45; 2.69 3.64 20.67; -0.80 3.60 20.83; 0.93 5.43 20.08; -0.28 1.14 19.79; 1.17 7.87 19.66; -1.12 8.67 19.55; -0.59 2.73 19.48; -1.30 6.19 19.31; 3.18 5.68 19.12; 0.63 3.43 18.66; 5.06 2.57 18.60; 4.46 6.19 18.25; 5.16 0.22 17.89; 2.87 0.96 17.68; 4.30 7.75 17.79; 2.95 3.33 17.95; 4.58 5.09 17.06; -0.33 5.18 6.00; -1.33 4.01 8.33; 0.70 6.36 10.66; -0.30 5.18 12.95; -0.76 6.63 15.28; 2.18 6.06 6.00; 1.18 4.89 8.33; 3.22 7.22 10.64; 2.22 6.04 12.97; 1.72 7.48 15.29; 1.66 3.42 6.00; 0.66 2.25 8.33; 2.69 4.59 10.61; 1.67 3.41 12.91; 1.19 4.84 15.32; 1.15 0.79 6.00; -2.81 8.41 8.33; 2.17 1.94 10.65; 1.20 0.77 13.10; 0.67 2.23 15.35; -2.32 6.94 6.00; 3.68 5.77 8.33; -1.29 8.12 10.69; -2.28 6.93 12.96; -2.77 8.35 15.39; 4.17 4.30 6.00; 3.17 3.13 8.33; -1.81 5.48 10.62; 4.21 4.28 12.86; 3.70 5.71 15.20; 3.66 1.67 6.00; 2.66 0.49 8.33; 4.69 2.82 10.61; 3.69 1.62 12.90; 3.19 3.08 15.09; 0.18 7.82 6.00; -0.82 6.65 8.33; 4.18 0.18 10.65; 0.22 7.82 13.03; 2.69 0.49 15.57; -0.84 2.54 6.00; 5.17 1.37 8.33; 0.17 3.72 10.63; -0.80 2.54 12.95; -1.30 3.96 15.27; 2.69 8.70 6.00; 1.69 7.53 8.33; -0.32 1.07 10.67; 2.76 8.67 12.96; 5.20 1.34 15.19"}, "run_times": ["structure search with the learned potential PET-MAD and D3 (162 atoms): 518 s on 16 vCPUs (AMD EPYC).", "r²SCAN+rVV10 relaxation of the stack in our DFT code (162 atoms): 1,097 s on 32 vCPUs (AMD EPYC).", "r²SCAN+rVV10 gating of the stack with frozen ions in our DFT code (162 atoms): 906 s on 32 vCPUs (AMD EPYC).", "r²SCAN+rVV10 gating of the stack with relaxed ions in our DFT code (162 atoms): 2,730 s on 60 vCPUs (AMD EPYC).", "r²SCAN+rVV10 dielectric response of the bulk crystal in our DFT code (32 atoms): 319 s on 16 vCPUs (AMD EPYC)."]}